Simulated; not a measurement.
{"formula": "PdSbS", "space_group": "P2_13", "property": "phonon spectrum", "method": {"name": "harmonic phonons by finite displacements in r²SCAN", "program": "The DFT code for the forces and phonopy 4.13 for the interpolation, with our own scripts for the force constants and sums", "known_error": "In our tests on crystals that r²SCAN makes metals without moments, the entropy at 298 K was typically 2% from the measured one and at worst 13% too low (13 crystals), the highest optical frequency at Γ, without any longitudinal shift, typically 4% and at worst 14% (14), and the zone's boundary wasn't tested."}, "notes": ["The force constants are from frozen waves at 4 distinct wavevectors, on a superlattice that is at least 12 Å across.", "The electrons are smeared by 0.15 eV, which weakens any anomaly that comes from the Fermi surface.", "The sums over the modes are given whether or not the crystal survives to each temperature, and leave out anharmonicity, thermal expansion and the electrons' part.", "The k-points can move a metal's low modes far: in our tests a denser mesh raised one by half in one metal, and made a large imaginary one real in another.", "An instability that the Fermi surface causes between the calculated wavevectors could be missed, as could a weak one to a uniform strain.", "The Debye temperature is that of a Debye spectrum with the same mean frequency, and can lie far from the usual one, which rests on the sound waves.", "The dispersion's lines are in the reciprocal axes of the conventional cell, and run from Γ up to the wave that doubles the primitive cell. A point with * is interpolated, which is least sure for the lowest branches, and can make a real mode imaginary.", "The values leave out spin–orbit coupling."], "values": {"has_imaginary_modes": false, "highest_frequency_cm-1": 296, "optical_frequencies_at_gamma_cm-1": [81, 85, 85, 85, 88, 88, 116, 116, 116, 153, 153, 153, 156, 168, 168, 171, 171, 171, 189, 189, 189, 211, 211, 211, 212, 212, 240, 240, 240, 285, 288, 288, 288], "frequencies_at_zone_boundary_cm-1": {"X": [52, 52, 54, 54, 95, 95, 100, 100, 102, 102, 106, 106, 138, 138, 142, 142, 168, 168, 176, 176, 179, 179, 189, 189, 208, 208, 214, 214, 222, 222, 238, 238, 287, 287, 295, 295], "M": [68, 68, 76, 76, 85, 85, 93, 93, 104, 104, 113, 113, 133, 133, 141, 141, 161, 161, 170, 170, 181, 181, 188, 188, 212, 212, 212, 212, 225, 225, 239, 239, 289, 289, 295, 295], "R": [84, 84, 84, 84, 94, 94, 94, 94, 103, 103, 103, 103, 146, 146, 146, 146, 156, 156, 156, 156, 182, 182, 182, 182, 215, 215, 215, 215, 228, 228, 228, 228, 293, 293, 293, 293]}, "dispersion_cm-1": {"(ζ, 0, 0)": {"ζ = 0": [0, 0, 0, 81, 85, 85, 85, 88, 88, 116, 116, 116, 153, 153, 153, 156, 168, 168, 171, 171, 171, 189, 189, 189, 211, 211, 211, 212, 212, 240, 240, 240, 285, 288, 288, 288], "ζ = 1/4*": [25, 28, 58, 73, 76, 87, 91, 96, 97, 109, 112, 113, 142, 144, 151, 152, 167, 169, 173, 175, 175, 184, 189, 190, 207, 212, 212, 212, 218, 230, 239, 240, 286, 287, 291, 293], "ζ = 1/2": [52, 52, 54, 54, 95, 95, 100, 100, 102, 102, 106, 106, 138, 138, 142, 142, 168, 168, 176, 176, 179, 179, 189, 189, 208, 208, 214, 214, 222, 222, 238, 238, 287, 287, 295, 295]}, "(ζ, ζ, 0)": {"ζ = 0": [0, 0, 0, 81, 85, 85, 85, 88, 88, 116, 116, 116, 153, 153, 153, 156, 168, 168, 171, 171, 171, 189, 189, 189, 211, 211, 211, 212, 212, 240, 240, 240, 285, 288, 288, 288], "ζ = 1/4*": [38, 44, 73, 76, 81, 84, 90, 94, 104, 104, 109, 110, 139, 141, 144, 151, 165, 168, 173, 174, 178, 182, 189, 189, 207, 210, 213, 216, 219, 227, 238, 240, 287, 288, 293, 294], "ζ = 1/2": [68, 68, 76, 76, 85, 85, 93, 93, 104, 104, 113, 113, 133, 133, 141, 141, 161, 161, 170, 170, 181, 181, 188, 188, 212, 212, 212, 212, 225, 225, 239, 239, 289, 289, 295, 295]}, "(ζ, ζ, ζ)": {"ζ = 0": [0, 0, 0, 81, 85, 85, 85, 88, 88, 116, 116, 116, 153, 153, 153, 156, 168, 168, 171, 171, 171, 189, 189, 189, 211, 211, 211, 212, 212, 240, 240, 240, 285, 288, 288, 288], "ζ = 1/4*": [51, 52, 80, 80, 81, 87, 93, 96, 102, 103, 107, 108, 139, 140, 140, 150, 164, 165, 170, 172, 179, 181, 188, 189, 209, 209, 215, 217, 221, 226, 237, 239, 288, 289, 293, 295], "ζ = 1/2": [84, 84, 84, 84, 94, 94, 94, 94, 103, 103, 103, 103, 146, 146, 146, 146, 156, 156, 156, 156, 182, 182, 182, 182, 215, 215, 215, 215, 228, 228, 228, 228, 293, 293, 293, 293]}}, "density_of_states": {"bin_width_cm-1": 20, "percent_of_modes": [0, 1, 3, 7, 12, 10, 5, 7, 13, 9, 12, 10, 0, 0, 11]}, "mean_frequency_cm-1": 165, "mean_frequency_by_element_cm-1": {"Pd": 135, "Sb": 133, "S": 227}, "debye_temperature_of_the_mean_frequency_K": 317, "widest_gap_cm-1": 44, "branch_groups": [{"branches": 12, "range_cm-1": [0, 116], "kinetic_energy_percent": {"Sb": 53, "Pd": 40}}, {"branches": 12, "range_cm-1": [133, 190], "kinetic_energy_percent": {"Pd": 53, "Sb": 39}}, {"branches": 8, "range_cm-1": [206, 241], "kinetic_energy_percent": {"S": 84, "Pd": 11}}, {"branches": 4, "range_cm-1": [285, 296], "kinetic_energy_percent": {"S": 87, "Sb": 13}}], "zero_point_energy_meV_per_atom": 30.7, "vibrational_free_energy_meV_per_atom": {"50 K": 30, "100 K": 26, "200 K": 7, "298 K": -23, "600 K": -158, "1000 K": -397}, "vibrational_entropy_J_per_K_mol_atoms": {"50 K": 3.5, "100 K": 11.5, "200 K": 24.8, "298 K": 33.9, "600 K": 50.8, "1000 K": 63.4}, "isochoric_heat_capacity_J_per_K_mol_atoms": {"50 K": 7.2, "100 K": 15.9, "200 K": 21.9, "298 K": 23.5, "600 K": 24.6, "1000 K": 24.8}, "isochoric_specific_heat_at_298_K_J_per_g_K": 0.271, "mean_on_site_force_constant_N_per_m": {"Pd": 127, "Sb": 152, "S": 104}, "rms_displacement_along_one_axis_at_298_K_Å": {"Pd": 0.084, "Sb": 0.084, "S": 0.091}, "rms_displacement_along_one_axis_at_0_K_Å": {"Pd": 0.037, "Sb": 0.036, "S": 0.051}}, "structure": {"cell": {"a": 6.244}, "sites": [["Pd", "4a", 0.0084, 0.0084, 0.0084], ["Sb", "4a", 0.3811, 0.3811, 0.3811], ["S", "4a", 0.6114, 0.6114, 0.6114]], "relaxed_in": "r²SCAN", "starting_structure": "a calculated one from the Materials Project"}, "ground_state": {"method": "r²SCAN", "program": "dft", "energy_above_hull_meV_per_atom": 0, "magnetic_order": "none"}, "notes_on_the_results": {"notes": ["The zone's boundary is listed only where a wave doubles the cell. The softest mode there has 50% of its kinetic energy on Sb and 40% on Pd, and moves the atoms mostly across the wavevector."]}, "run_times": {"this_property": ["r²SCAN single point (12 atoms, 432 k-points): 28 s on 4 vCPUs (AMD EPYC).", "r²SCAN single point, 27 runs: from 28 s (12 atoms, 432 k-points) to 98 s (24 atoms, 216 k-points) on 16 vCPUs (AMD EPYC), summing to 29 min.", "phonopy, phonon spectrum and thermal properties from given force constants (12 atoms): 2 s on 4 vCPUs (AMD EPYC).", "phonopy, phonon density of states from given force constants (12 atoms): 1 s on 4 vCPUs (AMD EPYC).", "phonopy, phonon dispersion from given force constants (12 atoms): 2 s on 4 vCPUs (AMD EPYC).", "Together these used 7.8 vCPU-hours."]}}